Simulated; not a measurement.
{"formula": "K3MnRh3S8", "space_group": "R-3m", "property": "band gap", "method": {"name": "HSE06, without phonons or spin–orbit coupling", "program": "dft", "known_error": "In our tests on 44 magnetic insulators of 3d metals, HSE06 missed the measured gap, mostly an edge of absorption, by 0.7 eV on average, and was usually too wide."}, "notes": ["Whether the gap is direct is judged in the zone of the magnetic cell, which is twice as large as the crystal's primitive cell and folds its bands.", "The remaining notes are on the crystal's structure and ground state.", "r²SCAN can choose the wrong magnetic order, or give one to a crystal that really has none."], "caution": "The crystal's structure or ground state is in some doubt; see the notes after the results.", "structure": {"cell": {"a": 7.171, "c": 21.316}, "sites": [["K", "9d", 0.5, 0, 0.5], ["Mn", "3a", 0, 0, 0], ["Rh", "9e", 0.5, 0, 0], ["S", "6c", 0, 0, 0.2773], ["S", "18h", 0.1668, 0.8332, 0.0568]], "relaxed_in": "r²SCAN", "starting_structure": "a calculated one from the Alexandria database"}, "values": {"band_gap_eV": 1.29, "gap_type": "indirect", "least_direct_gap_eV": 1.33}, "ground_state": {"method": "r²SCAN", "program": "dft", "energy_above_hull_meV_per_atom": 9, "band_gap_eV": 0.73, "magnetic_order": "antiferromagnetic"}, "notes_on_the_results": {"notes": ["The remaining notes are on the crystal's structure and ground state.", "A non-collinear magnetic order, of which none was calculated, is likely to be lower."]}, "run_times": {"this_property": ["HSE06 single point with band energies (30 atoms, 12 k-points, bands at 7 k-points, spin-polarised): 6.2 min on 16 vCPUs (Intel Xeon)."]}}